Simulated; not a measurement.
{"formula": "Sb2SeS2", "space_group": "C2/m", "property": "relaxed structure and formation energy", "method": {"name": "r²SCAN+rVV10", "program": "dft", "known_error": "On crystals of molecules or chains in our tests, it missed measured formation enthalpies by 0.07 eV per atom and volumes by 3% on average. Its competing phases and elements may have used one too. Put on one zero, their energies agreed within 0.13 meV per atom in nine of ten, but about one magnetic run in fifty ended in another state."}, "notes": ["DFT took every step of the relaxation. No distortion of lower symmetry was looked for, except any that an order of spins or orbitals brings, so the crystal may be unstable against one.", "The values with spin–orbit coupling rest on a further run, with no atom moved. All the others leave it out.", "The hull is built from a list of measured and predicted phases of these elements, in the same method. Most of those were relaxed by a learned potential and then loosely by DFT, which in a few left the potential's cell as it was.", "A label such as Sb1 counts that element's sites, in the structure's order.", "The formation energy is relative to rhombohedral Sb, trigonal Se and orthorhombic S₈.", "Without spin–orbit coupling, a narrow gap in r²SCAN+rVV10 of a compound of Sb, Te, Hg or Tl can be too wide as well as too narrow."], "caution": "Some of these results are doubtful; see the notes after them.", "values": {"formation_energy_eV_per_atom": -0.252, "energy_above_hull_meV_per_atom": 57, "cohesive_energy_eV_per_atom": 3.14, "band_gap_eV": 1.1, "gap_is_direct": false, "least_direct_gap_eV": 1.13, "density_g_per_cm3": 4.84, "volume_Å3_per_atom": 26.53, "magnetic_order": "none", "formation_energy_with_spin_orbit_eV_per_atom": -0.243, "band_gap_with_spin_orbit_eV": 1.05, "least_direct_gap_with_spin_orbit_eV": 1.08, "dimensions_of_bonding": 1, "is_polar": false, "nearest_neighbours_Å": {"Sb–S": 2.5, "Sb–Se": 2.59}, "neighbours": {"Sb1": "3 S (1 at 2.50 and 2 at 2.52 Å) and 2 Se at 3.29 Å [SbS₃ trigonal pyramid; 2 more Se at 3.67 Å]", "Sb2": "3 Se (1 at 2.59 and 2 at 2.95 Å) and 2 S at 2.68 Å [SbSe₃S₂ square pyramid]", "Se": "5 Sb (1 at 2.59, 2 at 2.95 and 2 at 3.29 Å)", "S1": "3 Sb (1 at 2.50 and 2 at 2.68 Å)", "S2": "2 Sb at 2.52 Å (99° apart)"}, "shortest_distances_of_other_pairs_Å": {"Sb–Sb": 3.78}, "lowest_mixture_of_other_formulas": [{"formula": "Sb2S3", "space_group": "Pnma", "share_of_atoms": 0.667, "formation_energy_eV_per_atom": -0.319, "structure_is_from": "the Materials Project"}, {"formula": "Sb2Se3", "space_group": "Pnma", "share_of_atoms": 0.333, "formation_energy_eV_per_atom": -0.289, "structure_is_from": "the Materials Project"}], "energy_above_that_mixture_meV_per_atom": 57, "lower_form_from_a_second_start": {"space_group": "C2/m", "cell": {"a": 14.417, "b": 3.844, "c": 10.099, "beta": 112.36}, "sites": [["Sb", "4i", -0.038, 0, 0.2728], ["Sb", "4i", 0.2827, 0, 0.6927], ["Se", "4i", 0.3613, 0, 0.5014], ["S", "4i", 0.0909, 0, 0.1641], ["S", "4i", 0.3636, 0, 0.1221]]}}, "measured": ["Measured on Sb2S2Se (alloy, Pnma): band gap 1.42 eV (film, optical transmission)."], "structure": {"cell": {"a": 14.634, "b": 3.837, "c": 9.518, "beta": 96.96}, "sites": [["Sb", "4i", 0.0069, 0, 0.2867], ["Sb", "4i", 0.2497, 0, 0.6925], ["Se", "4i", 0.358, 0, 0.4966], ["S", "4i", 0.1495, 0, 0.1654], ["S", "4i", 0.4315, 0, 0.1451]], "relaxed_in": "r²SCAN+rVV10", "before_relaxation": {"source": "a calculated one from the Alexandria database", "space_group": "P-1", "cell": {"a": 3.865, "b": 7.762, "c": 10.714, "alpha": 98.49, "beta": 91.83, "gamma": 104.3}, "sites": [["Sb", "2i", 0.0113, 0.4909, 0.1928], ["Sb", "2i", 0.2723, 0.0127, 0.1725], ["Se", "2i", 0.3559, 0.2138, 0.9943], ["S", "2i", 0.1153, 0.7824, 0.6988], ["S", "2i", 0.4016, 0.3561, 0.6779]]}}, "notes_on_the_results": {"notes": ["The crystal's relaxation began in space group P-1 with 10 atoms in the primitive cell, and ended within 0.03 Å of the higher symmetry of space group C2/m.", "Through its 2 Se and 3 S, Sb1 shares edges with 5 Sb, and corners with 2 Sb (Sb–Se–Sb 175°). Through its 3 Se and 2 S, Sb2 shares edges with 7 Sb, and corners with 2 Sb (Sb–Se–Sb 175°).", "The strongest bonds, judged by their lengths, form chains, and the shortest contact between those is S–S at 3.60 Å.", "Started from a learned potential's guess instead, DFT relaxes the crystal into another form, with space group C2/m and 25.88 Å³ per atom, which is 13 meV per atom lower, and which the energy above the hull doesn't count.", "Neighbours in that form: Sb1 has 3 S (1 at 2.49 and 2 at 2.53 Å) and 2 Se at 3.31 Å [SbS₃ trigonal pyramid; 2 more Se at 3.70 Å]. Sb2 has 3 Se (1 at 2.58 and 2 at 2.96 Å) and 2 S at 2.66 Å [SbSe₃S₂ square pyramid]. Se has 5 Sb (1 at 2.58, 2 at 2.96 and 2 at 3.31 Å). S1 has 3 Sb (1 at 2.49 and 2 at 2.66 Å). S2 has 2 Sb at 2.53 Å (99° apart). The shortest Sb–Sb distance is 3.67 Å.", "In that form the strongest bonds, judged by their lengths, form chains, and the shortest contact between those is S–S at 3.35 Å.", "The other values and the later notes are of the crystal, and not of that form.", "Another structure of this formula, one built by analogy with a form of Sb₂Te₂Se, in space group R-3m, whose strongest bonds, judged by their lengths, form layers, lies 19 meV per atom above the crystal.", "No moments survive from a start with parallel spins.", "The band gap is indirect, from a point near k = (0.8, 0, −0.25) to a point near k = (0.82, 0, −0.1). At their nearest, the two edges' k-points lie 0.10 Å⁻¹ apart. The least direct gap lies at a point near k = (0.79, 0, −0.17). Here k is in the reciprocal axes of the conventional cell."]}, "run_times": {"relaxation_and_ground_state": ["The learned potential PET-MAD, first guess at the structure, which DFT may not use (10 atoms): 19 s on 4 vCPUs (AMD EPYC).", "r²SCAN+rVV10 single point, 2 runs (10 atoms): 9 s (30 k-points) and 21 s (36 k-points, spin-polarised) on 4 vCPUs (AMD EPYC).", "r²SCAN+rVV10 single point (10 atoms, 36 k-points, spin-polarised): 8 s on 16 vCPUs (AMD EPYC).", "r²SCAN+rVV10 relaxation, 7 runs (10 atoms): from 7 s (36 k-points, 2 steps) to 17 s (160 k-points, 4 steps) on 16 vCPUs (AMD EPYC), summing to 89 s.", "r²SCAN+rVV10 single point with band energies, 2 runs (10 atoms, 36 k-points): 9 s (bands at 74 k-points) and 10 s (bands at 155 k-points) on 16 vCPUs (AMD EPYC).", "r²SCAN+rVV10 single point with band energies, 2 runs (10 atoms, 36 k-points): 11 s (bands at 15 k-points) and 14 s (bands at 30 k-points) on 4 vCPUs (AMD EPYC).", "r²SCAN+rVV10+SOC single point with band energies (10 atoms, 30 k-points, bands at 15 k-points): 12 s on 16 vCPUs (AMD EPYC).", "Together these used 39 vCPU-minutes."]}}